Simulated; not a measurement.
{"formula": "YPS", "space_group": "Pnma", "property": "relaxed structure and formation energy", "method": {"name": "r²SCAN", "program": "dft", "known_error": "On compounds other than oxides and halides in our tests, it missed measured formation enthalpies by 0.06 eV per atom and volumes by 1.6% on average. Its competing phases and elements may have used any of our builds. Put on one zero, their energies agreed within 0.13 meV per atom in nine of ten, but about one magnetic run in fifty ended in another state."}, "notes": ["A learned potential took the relaxation's first steps, and DFT finished it. No distortion of lower symmetry was looked for, except any that an order of spins or orbitals brings, so the crystal may be unstable against one.", "The hull is built from a list of measured and predicted phases of these elements, in the same method. Most of those were relaxed by a learned potential and then loosely by DFT, which in a few left the potential's cell as it was.", "In our tests the cohesive energies of 22 transition metals missed by 0.4 eV per atom on average, and a compound carries its elements' errors in proportion.", "A crystal with this formula and space group has been made, but this one began from another, predicted structure, and needn't have the same arrangement of atoms.", "The formation energy is relative to hcp Y (ferromagnetic in r²SCAN, unlike the real metal; the moments lower that metal by about 40 meV per Y atom), black P (measured enthalpies usually start from red P or else from white P, which lies higher) and orthorhombic S₈."], "caution": "Some of these results are doubtful; see the notes after them.", "structure": {"cell": {"a": 7.022, "b": 3.66, "c": 9.211}, "sites": [["Y", "4c", 0.2072, 0.25, 0.1611], ["P", "4c", 0.0884, 0.25, 0.4624], ["S", "4c", 0.0893, 0.25, 0.845]], "relaxed_in": "r²SCAN", "before_relaxation": {"source": "a calculated one from the Alexandria database", "space_group": "Pnma", "cell": {"a": 7.005, "b": 3.666, "c": 9.238}, "sites": [["Y", "4c", 0.207, 0.25, 0.1606], ["P", "4c", 0.0894, 0.25, 0.462], ["S", "4c", 0.0916, 0.25, 0.8455]]}}, "values": {"formation_energy_eV_per_atom": -1.733, "energy_above_hull_meV_per_atom": 72, "cohesive_energy_eV_per_atom": 5.22, "band_gap_eV": 0.0, "states_at_fermi_level_per_eV_per_atom": 0.012, "unenhanced_sommerfeld_coefficient_mJ_per_K2_per_mol_of_atoms": 0.03, "density_g_per_cm3": 4.26, "volume_Å3_per_atom": 19.73, "magnetic_order": "none", "dimensions_of_bonding": 3, "is_polar": false, "nearest_neighbours_Å": {"P–P": 2.32, "Y–S": 2.77}, "neighbours": {"Y": "5 S (2 at 2.77, 2 at 2.87 and 1 at 3.03 Å) and 4 P (1 at 2.90, 1 at 2.91 and 2 at 2.96 Å)", "P": "2 P at 2.32 Å (104° apart) and 4 Y (1 at 2.90, 1 at 2.91 and 2 at 2.96 Å)", "S": "5 Y (2 at 2.77, 2 at 2.87 and 1 at 3.03 Å)"}, "shortest_distances_of_other_pairs_Å": {"Y–Y": 3.66}, "lowest_mixture_of_other_formulas": [{"formula": "Y2S3", "space_group": "Ia-3", "share_of_atoms": 0.556, "formation_energy_eV_per_atom": -2.408, "structure_is_by_analogy": true}, {"formula": "YP5", "space_group": "P2_1/m", "share_of_atoms": 0.333, "formation_energy_eV_per_atom": -0.655, "structure_is_from": "the Materials Project"}, {"formula": "YP", "space_group": "Fm-3m", "share_of_atoms": 0.111, "formation_energy_eV_per_atom": -1.872, "structure_is_from": "the Materials Project"}], "energy_above_that_mixture_meV_per_atom": 32}, "notes_on_the_results": {"notes": ["The states at the Fermi level are averaged over about 0.1 eV. The mesh of k-points doesn't resolve so few, so they and the Sommerfeld coefficient are only rough.", "Through its 4 P and 5 S, Y shares faces with 4 Y, edges with 8 Y, and corners with 4 Y.", "The crystal lies 72 meV per atom above another structure of this formula, one from the Materials Project in space group Pnma too but with its atoms arranged differently. That structure has a formation energy of −1.805 eV per atom and 20.0 Å³ per atom, and is listed with 24 atoms in its primitive cell. On its own mesh of k-points, that structure's gap is 0.7 eV in r²SCAN (a full calculation, which looks between those k-points, may find it up to 1 eV narrower, or closed).", "The Y₂S₃ in the mixture lies 9 meV per atom below a measured form, which is in space group P2_1/m (COD 4030479).", "No lower state came from starting with parallel spins.", "Any gap is under 0.05 eV, as the valence and conduction bands touch or nearly do. They are at most 0.03 eV apart.", "Its bands, in r²SCAN, touch or overlap only slightly, and that functional can close a real gap."]}, "run_times": {"relaxation_and_ground_state": ["The learned potential PET-MAD, first guess at the structure, which DFT may not use (12 atoms): 14 s on 4 vCPUs (AMD EPYC).", "r²SCAN single point, 6 runs (12 atoms): from 7 s (144 k-points, light settings) to 15 s (360 k-points) on 4 vCPUs (AMD EPYC), summing to 76 s.", "r²SCAN relaxation (12 atoms, 168 k-points, 6 steps): 10 s on 16 vCPUs (AMD EPYC).", "r²SCAN single point with band energies, 2 runs (12 atoms, 192 k-points): 9 s (bands at 181 k-points) and 18 s (bands at 559 k-points) on 16 vCPUs (AMD EPYC).", "r²SCAN single point with band energies (12 atoms, 192 k-points, bands at 18 k-points): 15 s on 4 vCPUs (AMD EPYC).", "Together these used 17 vCPU-minutes."]}}